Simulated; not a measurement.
{"formula": "MgTiMoO6", "space_group": "P4_2nm", "property": "dielectric response", "method": {"name": "r²SCAN perturbation theory, at 0 K", "program": "dft", "known_error": "In our tests against measurements, in r²SCAN, electronic permittivities over 5, in transition metals' compounds, were typically 16% too high (12 crystals)."}, "notes": ["The indices and the reflectance, at normal incidence, hold well below the gap and above the vibrations, and the polarisability is by Clausius and Mossotti's relation. A single permittivity is a mean over directions, and the single index and the reflectance follow from the mean electronic permittivity. The principal indices are listed lowest first, and the birefringence is their spread.", "Tensors have x along a and y in the plane of a and b, and a Born tensor is that of the atom at its site's listed position, with a row for each direction of the field. An element's sites are numbered in the structure's order.", "The listed frequencies are harmonic, at Γ and transverse, with each degenerate set given once, and a negative one is imaginary. Stability away from Γ wasn't calculated.", "The remaining notes are on the crystal's structure and ground state.", "The gap in r²SCAN is typically 20 to 30% too narrow, by our tests."], "values": {"static_permittivity": null, "electronic_permittivity": 6.59, "ionic_permittivity": null, "refractive_index": 2.57, "principal_refractive_indices": [2.543, 2.543, 2.617], "birefringence": 0.074, "reflectance_below_the_gap": 0.193, "electronic_polarisability_Å3_per_formula_unit": 15.0, "static_permittivity_tensor": null, "electronic_permittivity_tensor": [[6.47, 0, 0], [0, 6.47, 0], [0, 0, 6.85]], "born_charges_e": [{"site": "Mg", "mean": 2.41, "tensor": [[2.35, -0.32, 0], [-0.32, 2.35, 0], [0, 0, 2.55]]}, {"site": "Ti", "mean": 6.98, "tensor": [[6.71, -0.84, 0], [-0.84, 6.71, 0], [0, 0, 7.51]]}, {"site": "Mo", "mean": 8.74, "tensor": [[8.42, -1.05, 0], [-1.05, 8.42, 0], [0, 0, 9.39]]}, {"site": "O1", "mean": -2.76, "tensor": [[-1.84, -0.51, 0.34], [-0.51, -1.84, 0.34], [0.26, 0.26, -4.61]]}, {"site": "O2", "mean": -3.12, "tensor": [[-3.27, -1.9, -1.49], [-1.9, -3.27, -1.49], [-1.12, -1.12, -2.83]]}, {"site": "O3", "mean": -3.18, "tensor": [[-3.64, -2.24, 1.04], [-2.24, -3.64, 1.04], [0.9, 0.9, -2.28]]}], "infrared_active_frequencies_cm-1": [-179, 119, 180, 200, 202, 260, 299, 318, 357, 362, 391, 411, 418, 459, 467, 498, 530, 547, 564, 584, 695, 836], "permittivity_that_each_adds": null, "other_optical_frequencies_cm-1": [135, 166, 201, 214, 288, 322, 388, 426, 426, 450, 513, 555, 690, 759, 865], "highest_polar_longitudinal_frequency_cm-1": 857}, "structure": {"cell": {"a": 4.651, "c": 8.913}, "sites": [["Mg", "2a", 0, 0, 0], ["Ti", "2a", 0, 0, 0.3303], ["Mo", "2a", 0, 0, 0.6665], ["O", "4c", 0.1876, 0.1876, 0.5017], ["O", "4c", 0.2017, 0.2017, 0.8175], ["O", "4c", 0.2065, 0.2065, 0.1747]], "relaxed_in": "r²SCAN", "starting_structure": "a calculated one from the Alexandria database"}, "ground_state": {"method": "r²SCAN", "program": "dft", "energy_above_hull_meV_per_atom": 78, "magnetic_order": "none"}, "notes_on_the_results": {"notes": ["The static permittivity is too unsure to count as a result. A vibration at Γ is imaginary, at 179i cm⁻¹, so in r²SCAN the crystal would distort, unless zero-point motion or heat holds it. The ions' response holds only at a minimum. Moving the atoms along the vibration at 179i cm⁻¹ would lower the space group to Cm or Pc, or further, depending on how its components are combined. From the electrons and the real vibrations alone, the static permittivity would be 164 in the plane of a and b and 89.5 along c, with a mean of 139. That leaves out a polar vibration that came out imaginary or at zero, so a real crystal's value may be far higher for a field along that vibration's dipole.", "The lowest optical vibration's kinetic energy is 46% Ti, 40% Mo and 13% O, and the highest one's 95% O."]}, "run_times": {"this_property": ["r²SCAN DFPT Γ-point phonons, permittivity and Born charges with their ground state (18 atoms, 72 k-points, further k-points of its own for the field's response): 94 s on 16 vCPUs (Intel Xeon)."]}}